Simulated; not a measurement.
{"formula": "Bi5O7(NO3)", "space_group": "P2_1/c", "property": "point defect", "of": {"defect": "Zr on Bi's site", "site": ["Bi", "4e", 0.3476, 0.6879, 0.905]}, "method": {"name": "DD-RSH-CAM supercell at one k-point, with the atoms held where r²SCAN left them after a search in PBEsol, and corrected for its size", "program": "VASP 6.6.1, with our DFT code for the band gap and the permittivities, and pydefect 0.10.1 for the correction", "known_error": "Seventeen donors' levels were 0.19 eV from measured ones on average, but the six deeper than 0.1 eV were 0.4 off and the worst 1.7."}, "notes": ["The exact exchange is cut off at 8.0 Å, the radius of a sphere of the supercell's volume, but the nearest images lie only 8.7 Å apart. A bond's or an ion's electrons spread over an Å or two, so they partly exchange with their own copies, which lowers the valence band, and can put a level in DD-RSH-CAM too high in the gap by perhaps 0.2 eV."], "caution": "Some of these results are doubtful; see the notes after them.", "structure": {"cell": {"a": 8.644, "b": 23.362, "c": 5.559, "beta": 108.34}, "sites": [["Bi", "4e", 0.0013, 0.2014, 0.1984], ["Bi", "4e", 0.3018, 0.5613, 0.4132], ["Bi", "4e", 0.3476, 0.6879, 0.905], ["Bi", "4e", 0.3478, 0.189, 0.8778], ["Bi", "4e", 0.3622, 0.0615, 0.4013], ["N", "4e", 0.0035, 0.0741, 0.6867], ["O", "4e", 0.0692, 0.6105, 0.9789], ["O", "4e", 0.0685, 0.5302, 0.7821], ["O", "4e", 0.145, 0.7453, 0.6602], ["O", "4e", 0.1496, 0.083, 0.8171], ["O", "4e", 0.1596, 0.234, 0.6006], ["O", "4e", 0.2525, 0.641, 0.529], ["O", "4e", 0.3986, 0.1455, 0.5705], ["O", "4e", 0.4579, 0.5291, 0.7729], ["O", "4e", 0.4805, 0.7427, 0.7164], ["O", "4e", 0.4877, 0.5968, 0.2937]], "relaxed_in": "r²SCAN", "starting_structure": "a measured one from the Crystallography Open Database"}, "values": {"stable_charges": null, "transition_levels": null}, "ground_state": {"method": "r²SCAN", "program": "our DFT code", "energy_above_hull_meV_per_atom": 0, "magnetic_order": "none"}, "notes_on_the_results": {"notes": ["Charges from +1 to −1 were calculated, in a supercell of 128 atoms whose images lie 8.7 Å apart. There, at one mean-value k-point, away from Γ, VASP relaxed 13 defect structures with PBEsol, and then, with r²SCAN, the best at each charge that the defect held. A relaxation stops, often at its first step in the second functional, once it is predicted to gain under 4 meV more in the first or 8 meV in the second, and that gain is counted. One that runs out of steps may have up to 50 meV left. The size correction (after Kumagai and Oba) uses a static permittivity of 18 to 24 by axis. Of three sites it is on the one that is lowest at a charge of +1, by 0.10 and 0.87 eV in PBEsol. Its other charges were started only there, and on another site its levels may differ. Of the five sites that Bi has, only three were calculated.", "VASP then ran DD-RSH-CAM on three of the defect's structures and on the perfect cell, with the atoms held. Those are the states that were stable in r²SCAN or might become so, with any other spin that lay lowest in PBEsol but that neither of the two could hold, and the hybrid hasn't tested any other charge. The valence-band top is the perfect cell's highest level, moved by r²SCAN's step from its k-point to the true top, and the gap of 5.0 eV is DD-RSH-CAM's by our DFT code. These values leave out spin–orbit coupling, which narrows the ground state's gap by 0.06 eV. DD-RSH-CAM's share of exact exchange falls from 100% at short range to 22% at long range, which is the inverse of the crystal's electronic permittivity, and is half way between at 0.4 Å.", "Its levels in DD-RSH-CAM aren't settled, since not every run finished soundly.", "Counting from the valence-band top, the study from r²SCAN's energies, in HSE06's gap of 3.9 eV, has (+1/0) at 2.67 eV. That puts (+1/0) 1.24 eV below HSE06's conduction-band bottom. That study's energy at a charge of 0 isn't plain r²SCAN's, whose self-interaction tends to spread a carrier. The trapped electron's energy is taken from its orbital, as calculated in the same structure without that carrier. Not all of that study's levels are settled.", "These further numbers aren't settled. By DD-RSH-CAM's own states, at +1 and 0, (+1/0) lies 0.88 eV below the conduction-band bottom.", "The remaining notes are on the crystal's structure and ground state.", "Without spin–orbit coupling, a wide gap in r²SCAN of an oxide of Bi is typically within about 10% of the measured edge of absorption."]}, "run_times": {"this_property": ["Our DFT code, r²SCAN DFPT permittivity and Born charges with their ground state (64 atoms, 12 k-points, further k-points of its own for the field's response): 2.0 min on 16 vCPUs (AMD EPYC).", "Our DFT code, RPA@r²SCAN dielectric matrix at one q-point with its ground state (64 atoms, 2 k-points, 4,445 empty bands, 100 eV screening cutoff): 15 min on 16 vCPUs (AMD EPYC).", "Our DFT code, DD-RSH-CAM single point (64 atoms, 6 k-points): 4.7 min on 32 vCPUs (Intel Xeon).", "Our DFT code, DD-RSH-CAM's screened stand-in single point with band energies (64 atoms, 6 k-points, bands at 1 k-point): 4.9 min on 32 vCPUs (AMD EPYC).", "Our DFT code, r²SCAN single point, 2 runs (64 atoms): 11 s (12 k-points) and 36 s (40 k-points) on 16 vCPUs (AMD EPYC).", "Our DFT code, HSE06 single point with band energies (64 atoms, 6 k-points, bands at 1 k-point): 5.1 min on 32 vCPUs (AMD EPYC).", "Our DFT code, r²SCAN single point with band energies (64 atoms, 20 k-points, bands at 4 k-points): 26 s on 16 vCPUs (AMD EPYC).", "Our DFT code, r²SCAN DFPT Γ-point phonons, permittivity and Born charges with their ground state (64 atoms, 12 k-points, further k-points of its own for the field's response): 8.8 min on 16 vCPUs (AMD EPYC).", "Our DFT code, r²SCAN DFPT Γ-point phonons with their ground state (64 atoms, 40 k-points): 58 min on 16 vCPUs (AMD EPYC).", "pydefect, finite-size charge corrections, 20 runs: 2 to 10 s each on 4 vCPUs, summing to 75 s.", "Its runs, timed or not, include those on the perfect crystal, and the semilocal search for the defect's structures."]}}